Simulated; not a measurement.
{"formula": "ScHf3Pt12", "space_group": "P4/mmm", "property": "electric field gradients and quadrupole couplings", "method": {"name": "r²SCAN", "program": "dft", "known_error": "These runs use's own PAW data, which differ from the ground state's."}, "notes": ["The gradients are for atoms at rest. Vzz is the tensor's principal value of largest size. A coupling is the size of eQVzz/h, for the isotope's tabulated quadrupole moment Q (Stone, IAEA, INDC(NDS)-0833, 2021). A site's number counts its element's sites in the structure's order.", "Spin–orbit coupling is left out, which can move the gradients at and beside Hf and Pt. In our tests it moved some heavy elements' by next to nothing, and Bi's in Bi₂Se₃ by over half."], "caution": "Some of these results are doubtful; see the notes after them.", "structure": {"cell": {"a": 4.001, "c": 15.989}, "sites": [["Sc", "1a", 0, 0, 0], ["Hf", "1b", 0, 0, 0.5], ["Hf", "2g", 0, 0, 0.2472], ["Pt", "1c", 0.5, 0.5, 0], ["Pt", "1d", 0.5, 0.5, 0.5], ["Pt", "2h", 0.5, 0.5, 0.2505], ["Pt", "4i", 0, 0.5, 0.1254], ["Pt", "4i", 0, 0.5, 0.3751]], "relaxed_in": "r²SCAN", "starting_structure": "a calculated one from the Alexandria database"}, "values": {"sites": {"Sc": {"Vzz_1e21_V_per_m2": 0.27, "asymmetry": 0.0, "isotope": "45Sc", "quadrupole_coupling_size_MHz": 1.43, "highest_NQR_line_MHz": 0.307}, "Hf1": {"Vzz_1e21_V_per_m2": null}, "Hf2": {"Vzz_1e21_V_per_m2": -0.78, "asymmetry": 0.0, "isotope": "177Hf", "quadrupole_coupling_size_MHz": 63.4, "highest_NQR_line_MHz": 13.6}, "Pt1": {"Vzz_1e21_V_per_m2": -8.44, "asymmetry": 0.0, "Vzz_axis": "along c"}, "Pt2": {"Vzz_1e21_V_per_m2": -9.32, "asymmetry": 0.0, "Vzz_axis": "along c"}, "Pt3": {"Vzz_1e21_V_per_m2": -9.11, "asymmetry": 0.0, "Vzz_axis": "along c"}, "Pt4": {"Vzz_1e21_V_per_m2": -8.77, "asymmetry": 0.06, "Vzz_axis": "at right angles to c"}, "Pt5": {"Vzz_1e21_V_per_m2": -9.06, "asymmetry": 0.02, "Vzz_axis": "at right angles to c"}}}, "ground_state": {"method": "r²SCAN", "program": "dft", "energy_above_hull_meV_per_atom": 0, "magnetic_order": "none"}, "notes_on_the_results": {"notes": ["In 10²¹ V/m², Vzz comes out as −0.29 (asymmetry 0.00) at Hf1. That isn't given as a value, since it changes much with the k-points.", "By Löwdin's projections in the DFT code, Pt2's d orbitals hold 8.97 electrons, and dxy + dx²−y² − (dxz + dyz)/2 − dz² is −0.01, with z along the axis of Vzz; Pt3's d orbitals hold 8.97 electrons, and dxy + dx²−y² − (dxz + dyz)/2 − dz² is −0.01, with z along the axis of Vzz; Pt5's d orbitals hold 8.98 electrons, and dxy + dx²−y² − (dxz + dyz)/2 − dz² is −0.01, with z along the axis of Vzz. These counts move charge from anions to cations, so they compare only between sites with like neighbours, and to about 0.03 electron. A positive imbalance makes Vzz more positive, but uneven p orbitals, which aren't counted, often outweigh it.", "The gradient at Pt1, Pt2, Pt3, Pt4 and Pt5 is what is left of large parts that cancel.", "At Sc and Hf2, a coarser mesh of k-points may change the gradient by up to a quarter, or by 0.04 × 10²¹ V/m² where it is small.", "We haven't compared a gradient at Pt1, Pt2, Pt3, Pt4 and Pt5 with measurement, so the known error doesn't cover it."]}, "run_times": {"this_property": ["r²SCAN single point with electric field gradients (16 atoms, 726 k-points): 4.3 min on 4 vCPUs (Intel Xeon).", "r²SCAN single point with electric field gradients on a coarser k-mesh as a check (16 atoms, 324 k-points): 72 s on 4 vCPUs (Intel Xeon).", "r²SCAN single point (16 atoms, 864 k-points): 55 s on 16 vCPUs (Intel Xeon).", "Together these used 37 vCPU-minutes."]}}